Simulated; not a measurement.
{"formula": "Rb4CuCo2O7", "space_group": "P-1", "property": "relaxed structure and formation energy", "method": {"name": "r²SCAN+U (U = 3 eV on Cu and 2.3 eV on Co)", "program": "dft", "known_error": "On oxides, oxysalts and halides of mono- and divalent Cu in our tests, each left out of the fit of its elements' energies, it missed measured formation enthalpies by 0.02 eV per atom on average. Its competing phases and elements may have used any of our builds. Put on one zero, their energies agreed within 0.13 meV per atom in nine of ten, but about one magnetic run in fifty ended in another state."}, "notes": ["DFT took every step of the relaxation. No distortion of lower symmetry was looked for, except any that an order of spins or orbitals brings, so the crystal may be unstable against one.", "The hull is built from a list of measured and predicted phases of these elements, in the same method. Most of those were relaxed by a learned potential and then loosely by DFT, which in a few left the potential's cell as it was.", "The energies of the metals with a U, and of O₂, F₂ and Cl₂, each have a shift that is fitted to measured formation enthalpies.", "A label such as Rb1 counts that element's sites, in the structure's order.", "The formation energy is relative to bcc Rb, Cu's fitted energy, Co's fitted energy and O₂'s fitted energy.", "Our list of phases has no other structure of this formula, so none was compared.", "Its gap is called direct or indirect in the zone of the magnetic cell, which is twice as large as the crystal's primitive cell and folds its bands.", "In our tests on ten oxides and oxychlorides of divalent Cu, the gap in r²SCAN with a U missed measured ones by 0.4 eV on average, and was from 1.0 too narrow to 0.4 too wide.", "r²SCAN+U can choose the wrong magnetic order, or give one to a crystal that really has none.", "Where Cu is beyond divalent, the gap and the moments can be false: r²SCAN with a U gave both to LaCuO₃, whose films are paramagnetic metals (Wang et al., arXiv:2504.07369, 2025)."], "caution": "Some of these results are doubtful; see the notes after them.", "values": {"formation_energy_eV_per_atom": -1.273, "energy_above_hull_meV_per_atom": 46, "band_gap_eV": 1.65, "gap_is_direct": false, "least_direct_gap_eV": 1.67, "density_g_per_cm3": 3.86, "volume_Å3_per_atom": 19.51, "magnetic_order": "antiferromagnetic", "kind_of_order_is_decided_in_this_method": true, "net_moment_μB_per_formula_unit": 0.0, "dimensions_of_bonding": 3, "is_polar": false, "nearest_neighbours_Å": {"Co–O": 1.74, "Cu–O": 1.97, "Rb–O": 2.8}, "neighbours": {"Rb1": "8 O at 2.84 to 3.58 Å and 3 Co (1 at 3.38, 1 at 3.45 and 1 at 3.52 Å)", "Rb2": "6 O at 2.80 to 3.04 Å", "Cu": "4 O at 1.97 Å [CuO₄ square, angles 87 to 93°]", "Co": "4 O (1 at 1.74, 1 at 1.80 and 2 at 1.81 Å) [CoO₄ tetrahedron, angles 97 to 115°]", "O1": "2 Co at 1.81 Å (180° apart) and 4 Rb (2 at 3.04 and 2 at 3.10 Å)", "O2": "1 Co at 1.80 Å, 1 Cu at 1.97 Å (Co–O–Cu 88°) and 3 Rb (1 at 2.82, 1 at 2.98 and 1 at 3.34 Å)", "O3": "1 Co at 1.74 Å and 5 Rb (4 at 2.82 to 3.00 and 1 at 3.58 Å)", "O4": "1 Co at 1.81 Å, 1 Cu at 1.97 Å (Co–O–Cu 88°) and 4 Rb at 2.80 to 3.15 Å"}, "shortest_distances_of_other_pairs_Å": {"Cu–Co": 2.63, "Rb–Cu": 3.57, "Co–Co": 3.62, "Rb–Rb": 3.68}, "lowest_mixture_of_other_formulas": [{"formula": "Rb2CoO3", "space_group": "Cmce", "share_of_atoms": 0.429, "formation_energy_eV_per_atom": -1.4, "structure_is_from": "Alexandria"}, {"formula": "Rb4Cu3O6", "space_group": "C2/m", "share_of_atoms": 0.309, "formation_energy_eV_per_atom": -1.186, "structure_is_by_analogy": true}, {"formula": "Rb3Co5O10", "space_group": "P1", "share_of_atoms": 0.214, "formation_energy_eV_per_atom": -1.337, "structure_is_from": "our own calculations"}, {"formula": "RbCoO2", "space_group": "I-42d", "share_of_atoms": 0.048, "formation_energy_eV_per_atom": -1.393, "structure_is_by_analogy": true}], "energy_above_that_mixture_meV_per_atom": 46}, "structure": {"cell": {"a": 6.346, "b": 7.228, "c": 7.24, "alpha": 115.26, "beta": 98.63, "gamma": 106.65}, "sites": [["Rb", "2i", 0.1942, 0.4242, 0.7773], ["Rb", "2i", 0.4515, 0.9423, 0.7202], ["Cu", "1a", 0, 0, 0], ["Co", "2i", 0.2682, 0.4203, 0.2672], ["O", "1h", 0.5, 0.5, 0.5], ["O", "2i", 0.0109, 0.7505, 0.7471], ["O", "2i", 0.2786, 0.6578, 0.2546], ["O", "2i", 0.2972, 0.2118, 0.0311]], "relaxed_in": "r²SCAN+U (U = 3 eV on Cu and 2.3 eV on Co)", "before_relaxation": {"source": "a calculated one from the Open Quantum Materials Database", "space_group": "P-1", "cell": {"a": 6.342, "b": 6.979, "c": 7.103, "alpha": 114, "beta": 98.37, "gamma": 106.1}, "sites": [["Rb", "2i", 0.1928, 0.4166, 0.7686], ["Rb", "2i", 0.4456, 0.9382, 0.7128], ["Cu", "1a", 0, 0, 0], ["Co", "2i", 0.2647, 0.418, 0.2648], ["O", "1h", 0.5, 0.5, 0.5], ["O", "2i", 0.0061, 0.755, 0.7368], ["O", "2i", 0.2665, 0.6593, 0.2446], ["O", "2i", 0.2994, 0.2071, 0.0289]]}}, "notes_on_the_results": {"notes": ["Through its 4 O, Cu shares edges with 2 Co. Through its 4 O, Co shares an edge with 1 Cu, and a corner with 1 Co (Co–O–Co 180°). That count leaves out Rb.", "Started from a learned potential's guess instead, DFT relaxes the crystal into another form, which isn't clearly lower.", "Occupations of the d shells' natural orbitals, out of 1 for each spin, with U = 2.3 eV on Co and 3 eV on Cu: Cu, majority 1.00 × 3, 0.99, 0.98 and minority 1.00, 0.99, 0.98, 0.97, 0.46; Co, majority 1.00 × 2, 0.99 × 2, 0.98 and minority 0.47, 0.44, 0.43, 0.36, 0.28.", "The electrons with a U may settle in several states, and this is the lowest that a search found in this cell."]}, "run_times": {"relaxation_and_ground_state": ["The learned potential PET-OMat, first guess at the structure, which DFT may not use (14 atoms): 9 s on 4 vCPUs (AMD EPYC).", "r²SCAN+U single point, 14 runs (14 atoms): from 12 s (3×3×3 k-mesh, spin-polarised, light settings) to 3.9 min (36 k-points, spin-polarised) on 4 vCPUs (Intel Xeon), summing to 9.5 min.", "r²SCAN+U single point, 50 runs (spin-polarised): from 6 s (28 atoms, 12 k-points, light settings) to 4.0 min (28 atoms, 90 k-points) on 16 vCPUs, summing to 29 min.", "r²SCAN+U search for the lowest filling of the orbitals, 4 runs (spin-polarised, light settings): from 51 s to 8.6 min (both of those: 28 atoms, 6 k-points) on 4 vCPUs (Intel Xeon), summing to 12 min.", "r²SCAN+U relaxation, 10 runs (spin-polarised): from 15 s (14 atoms, 3×3×3 k-mesh, 5 steps) to 2.3 min (28 atoms, 24 k-points, 14 steps) on 16 vCPUs (Intel Xeon), summing to 12 min.", "r²SCAN+U single point, 6 runs (spin-polarised, light settings): from 90 s (14 atoms, 48 k-points) to 9.2 min (28 atoms, 32 k-points) on 16 vCPUs (Intel Xeon), summing to 30 min.", "r²SCAN+U relaxation, with its SCF unconverged (28 atoms, 90 k-points, spin-polarised): 8.4 min on 16 vCPUs (Intel Xeon).", "r²SCAN+U relaxation (28 atoms, 90 k-points, spin-polarised, 10 steps): 46 min on 32 vCPUs (Intel Xeon).", "r²SCAN+U single point with band energies, 2 runs (28 atoms, 80 k-points, spin-polarised): 69 s (bands at 45 k-points) and 1.7 min (bands at 104 k-points) on 16 vCPUs.", "Together these used 48 vCPU-hours."]}}